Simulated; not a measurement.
{"formula": "CePuPBr2", "space_group": "P3m1", "property": "orbital make-up of the electronic states", "method": {"name": "r²SCAN+rVV10, with Löwdin's projections of the states", "program": "our DFT code", "known_error": "In our tests on 61 crystals, our DFT code and VASP agreed within 0.05 eV on a centre and 1 point on a share nine times in ten, but another choice of orbitals often changes a share by 10 to 60% of itself, and typically moves a centre by 0.1 eV, or by 0.3 for an early metal's d and 0.7 for a metal's p."}, "notes": ["Our DFT code projects the states on free atoms' orbitals, made orthogonal by Löwdin's method, and our own script averages over energy, so counts and shares are approximate.", "The remaining notes are on the crystal's structure and ground state.", "r²SCAN leaves the 4f electron of trivalent Ce at the Fermi level, which can make an insulator a metal. A partly filled 4f shell has several states in r²SCAN, and a calculation can end in one that is up to 0.1 eV per atom above the lowest.", "A partly filled 5f shell has several states in r²SCAN, and a calculation can end in one that is up to 0.1 eV per atom above the lowest, with another gap and another ranking of the magnetic orders. In our tests, r²SCAN's volumes for metals with moments on plutonium ran from 6% too small to 10% too large.", "The ground state's moments on plutonium are the spins alone, without the orbital moments that spin–orbit coupling brings. The real moments on plutonium, and their order, may be quite different, and in many such metals they vanish.", "DFT can miss strong correlation in the 5f bands of plutonium, so the real states at the Fermi level may be quite different.", "Without a U, r²SCAN+rVV10 can turn an insulating oxide or halide with moments into a metal.", "r²SCAN+rVV10 can give a metal moments that are too large, or that the real one lacks, and can choose the wrong order."], "caution": "The crystal's structure or ground state is in some doubt; see the notes after the results.", "values": {"filled_shells": null, "shares_at_the_fermi_level_percent": null}, "structure": {"cell": {"a": 4.104, "c": 10.025}, "sites": [["Ce", "1a", 0, 0, 0], ["Pu", "1b", "1/3", "2/3", 0.3222], ["P", "1c", "2/3", "1/3", 0.1643], ["Br", "1a", 0, 0, 0.505], ["Br", "1b", "1/3", "2/3", 0.8127]], "relaxed_in": "r²SCAN+rVV10", "starting_structure": "a calculated one from the Open Quantum Materials Database"}, "ground_state": {"method": "r²SCAN+rVV10", "program": "our DFT code", "energy_above_hull_meV_per_atom": 0, "magnetic_order": "ferrimagnetic", "kind_of_order_is_decided_in_this_method": false}, "notes_on_the_results": {"notes": ["A run for this analysis departs from the ground state's: a moment differs by 1.97 μB. So one of the two isn't converged, or they are in different states. For that reason its figures, which follow, don't count as the crystal's values. Filled states per atom, of the shells that this analysis covers, with their centre, and in brackets their mean energies around the 10% and the 90% mark: Ce 5d, 1.9 electrons at −3.51 eV (−9.26 to −0.47); Ce 4f, 1.2 electrons at −0.53 eV (−2.44 to −0.27); Pu 6d, 2.0 electrons at −4.28 eV (−12.27 to −0.82); Pu 5f, 5.4 electrons at −1.06 eV (−2.08 to −0.35); P 3p, 3.7 electrons at −2.77 eV (−3.78 to −2.29); Br 4p, 5.2 electrons at −4.68 eV (−5.44 to −3.77). Energies are from the Fermi level, and states are counted down to −12 eV, or −17 for Ce 5d, Pu 6d, P 3p and Br 4p. A shell may have gaps between its marks, and a little weight in a distant band can pull either one far out. The d shells of Ce and Pu are wide enough to take in part of their neighbours' states, so their counts can be too high. In reality the 5f states of Pu are much changed by spin–orbit coupling and by correlation, which are left out, so their figures are only a rough guide.", "A run for this analysis departs from the ground state's: a moment differs by 1.97 μB. So one of the two isn't converged, or they are in different states. For that reason its figures, which follow, don't count as the crystal's values. States at the Fermi level, per eV and per atom of each element: Ce 5d 0.482, Ce 4f 0.190, Pu 6d 0.255, Pu 5f 1.213, P 3p 0.039 and Br 4p 0.031. So the states there are 21% Ce 5d, 8% Ce 4f, 11% Pu 6d, 53% Pu 5f, 2% P 3p, 3% Br 4p and 2% in other orbitals. The d shells of Ce and Pu are wide enough to take in part of their neighbours' states, so their shares can be too high. All the states, of both spins, per eV and atom: 0.456 at the Fermi level. Below it they average 0.614 over 0.3 eV and 0.866 over 1.5 eV, and above it 0.880 and 1.468. Within 1.5 eV of the Fermi level, and averaged over about 0.1 eV, that density is highest (3.71) at the upper end of that range. It is lowest (0.23) at −1.00 eV. In reality the 5f states of Pu are much changed by spin–orbit coupling and by correlation, which are left out, so their figures are only a rough guide.", "The remaining notes are on the crystal's structure and ground state.", "The magnetic order is undecided, since the states that were compared may fill their orbitals differently.", "An earlier run with moments ended about 31 meV per atom below the ground state that is given, in a state of the electrons that the final runs didn't find again. So the crystal's energy is probably too high by about that, and the differences between its magnetic orders are in doubt.", "Spin–orbit coupling takes the ground state's density of states at the Fermi level from 0.46 to 0.69 per eV per atom. So large a change may come from a sharp peak, and is then unreliable."]}, "run_times": {"this_property": ["Our DFT code, r²SCAN+rVV10 single point with density of states, 2 runs (5 atoms, 2,527-point k-mesh for the density of states, spin-polarised): 85 s (400 k-points) and 3.7 min (1,350 k-points) on 16 vCPUs."]}}